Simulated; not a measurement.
{"formula": "Zn3Mn3O8", "space_group": "C2/m", "property": "surface energy and band edges", "of": {"face": "(0 0 1)", "termination": "half a plane of Mn, with Zn at 0.49 Å beneath it as cut"}, "method": {"name": "r²SCAN on a slab, with HSE06 for the band edges that are marked so", "program": "dft", "known_error": "Magnets with a gap are untested, and on ten faces of other crystals ionisation energies were on average 0.8 eV too low in r²SCAN and 0.4 eV off in HSE06, and up to 1.7 and 1.1 too low."}, "notes": ["The slab was started in the crystal's magnetic order, and no other was tried at the face.", "The moments are sizes, for each element's outermost atoms, however deep those lie. Each is within a sphere whose radius is about 0.4 of its atom's shortest bond, so a change in that bond at the face changes the value by that alone.", "The cut leaves half of one plane on each side, and a face that ends in a whole plane can have very different values.", "The cut breaks 10.0 Mn–O (1.90 to 1.93 Å) and 6.6 Zn–O (1.97 Å) bonds per nm², for the two new faces together.", "The slab's atoms weren't shaken in DFT, so any distortion that orders the orbitals at the face may have been missed. In our tests with a U on six faces whose ions have a choice of orbitals, shaking lowered two surface energies, by 12 and 23%.", "The slab is bare and stoichiometric. A learned potential (PET-OMat) chose its cut and starting positions, from which r²SCAN relaxed it, with its middle held. A reconstruction may have been missed.", "The remaining notes are on the crystal's structure and ground state.", "r²SCAN can choose the wrong magnetic order, or give one to a crystal that really has none."], "caution": "Some of these results are doubtful; see the notes after them.", "values": {"surface_energy_J_per_m2": 1.29, "ionisation_energy_eV": 3.4, "electron_affinity_eV": 3.29, "ionisation_energy_hse06_eV": 4.45, "electron_affinity_hse06_eV": 2.96, "gap_at_face_eV": 0.11, "tensile_surface_stress_averaged_over_directions_N_per_m": -1.3, "outer_atoms_move_out_from_slab_middle_A": {"Mn": 0.01}, "moment_within_spheres_of_topmost_atoms_μB": {"Mn": 3.77}, "their_moment_within_spheres_in_the_crystal_μB": {"Mn": 2.6}}, "structure": {"cell": {"a": 10.101, "b": 5.961, "c": 6.005, "beta": 125.58}, "sites": [["Zn", "2a", 0, 0, 0], ["Zn", "4i", 0.3751, 0, 0.6012], ["Mn", "2c", 0, 0, 0.5], ["Mn", "4e", 0.25, 0.25, 0], ["O", "4i", 0.231, 0, 0.7173], ["O", "4i", 0.2466, 0, 0.1988], ["O", "8j", 0.0142, 0.2257, 0.7437]], "relaxed_in": "r²SCAN", "starting_structure": "a guess, made by putting other elements into another crystal's structure, and relaxing or resizing it with learned potentials", "slab": {"atoms": 140, "thickness_A": 24.4, "surface_cell": {"a": 5.86, "b": 10.27, "gamma": 91.1}}}, "ground_state": {"method": "r²SCAN", "program": "dft", "energy_above_hull_meV_per_atom": 18, "magnetic_order": "ferromagnetic", "kind_of_order_is_decided_in_this_method": false}, "notes_on_the_results": {"notes": ["In r²SCAN+U (U = 1.7 eV on Mn) the crystal has a gap of 0.25 eV. Here it's relaxed and cut without the U, which our slabs keep only for closed shells, or for magnets with a clear gap. The slab's d or f electrons may still have settled in other orbitals than the crystal's, which isn't checked directly.", "Another cut of this face gives 1.41 J/m², as the mean of its two sides.", "The remaining notes are on the crystal's structure and ground state.", "The magnetic order is undecided, since the lowest states are too close to rank with confidence.", "The gap depends on the order: in r²SCAN and on the same k-points, another state, with opposed spins and no net moment, has a gap that is 0.31 eV wider.", "Without a U, the gap in r²SCAN of a compound with moments on an open d shell can be several times too narrow."]}, "run_times": {"this_property": ["The learned potential PET-OMat, first guess at the structure, which DFT may not use (14 atoms): 9 s on 4 vCPUs (AMD EPYC).", "The learned potential PET-OMat, screening and relaxations of candidate slabs, 3 runs (at most 96 atoms): from 2.6 min (1 face) to 5.0 min (12 faces) on 16 vCPUs (Intel Xeon), summing to 11 min.", "r²SCAN single point, 35 runs (spin-polarised): from 10 s (14 atoms, 175 k-points) to 22 min (70 atoms, 100 k-points, cell with vacuum) on 16 vCPUs (Intel Xeon), summing to 2.8 h.", "r²SCAN single point (140 atoms, 49 k-points, spin-polarised, cell with vacuum): 39 min on 32 vCPUs (Intel Xeon).", "r²SCAN relaxation in a fixed cell, 14 runs (spin-polarised, cell with vacuum): from 81 s (42 atoms, 16 k-points, 7 steps) to 26 min (70 atoms, 49 k-points, 11 steps) on 16 vCPUs (Intel Xeon), summing to 91 min.", "HSE06 single point with band energies (14 atoms, 48 k-points, bands at 2 k-points, spin-polarised): 42 s on 16 vCPUs (Intel Xeon).", "r²SCAN single point with band energies, 2 runs (14 atoms, bands at 1 k-point, spin-polarised): 15 s (48 k-points) and 28 s (5×5×5 k-mesh) on 4 vCPUs (Intel Xeon).", "r²SCAN single point with band energies, 5 runs (spin-polarised, cell with vacuum): from 7.8 min (70 atoms, 25 k-points, bands at 38 k-points) to 14 min (140 atoms, 16 k-points, bands at 20 k-points) on 16 vCPUs (Intel Xeon), summing to 59 min.", "HSE06 single point, 6 runs (spin-polarised, cell with vacuum): from 3.9 min (42 atoms, 9 k-points) to 22 min (84 atoms, 6 k-points) on 16 vCPUs (Intel Xeon), summing to 70 min.", "Together these used 126 vCPU-hours.", "These runs were for 6 cuts of its faces together."]}}